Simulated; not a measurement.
{"formula": "MgAu(SeO3)2", "space_group": "C2/m", "property": "Mössbauer parameters", "of": {"nucleus": "197Au"}, "method": {"name": "r²SCAN", "program": "dft", "known_error": "Those of linear gold(I) were 11 to 38% too small, and those of square-planar gold(III) up to 1.9 mm/s off, most of all where the measured one is near zero. These runs use the DFT code's usual PAW data, as the ground state did."}, "notes": ["The hyperfine field rests on the calculated magnetic order, leaves out its orbital and dipolar parts, which can be as large, and isn't given as a value. It has hardly been tested at this nucleus, and may be several times off.", "Spin–orbit coupling is left out, which can move the gradients at and beside Au. In our tests it moved some heavy elements' by next to nothing, and Bi's in Bi₂Se₃ by over half.", "The gradients are those of the magnetic state, whose order, uneven filling of the orbitals or slight distortion can give a site a gradient or an asymmetry that the structure's symmetry forbids.", "The line was fitted to shifts from −1.47 to +2.45 mm/s, so one outside that range may be further off.", "The remaining notes are on the crystal's structure and ground state.", "r²SCAN can choose the wrong magnetic order, or give one to a crystal that really has none."], "caution": "The crystal's structure or ground state is in some doubt; see the notes after the results.", "values": {"sites": {"Au": {"isomer_shift_mm_per_s": null, "quadrupole_splitting_mm_per_s": 2.41, "Vzz_1e21_V_per_m2": 22.5, "asymmetry": 0.25, "Vzz_axis": "at 84° to its shortest bond (to O)", "contact_hyperfine_field_T": null}}}, "structure": {"cell": {"a": 8.398, "b": 5.426, "c": 6.55, "beta": 95.06}, "sites": [["Mg", "2a", 0, 0, 0], ["Au", "2c", 0, 0, 0.5], ["Se", "4i", 0.3512, 0, 0.2734], ["O", "4i", 0.2414, 0, 0.0545], ["O", "8j", 0.0164, 0.2557, 0.7536]], "relaxed_in": "r²SCAN", "starting_structure": "a calculated one from the Open Quantum Materials Database"}, "ground_state": {"method": "r²SCAN", "program": "dft", "energy_above_hull_meV_per_atom": 103, "magnetic_order": "antiferromagnetic"}, "notes_on_the_results": {"notes": ["The parameters are for atoms at rest. Velocities are for the γ ray of 77.3 keV. The splitting has the sign of eQVzz, for the ground level's tabulated quadrupole moment Q of +547 mb (Stone, IAEA, INDC(NDS)-0833, 2021).", "At Au the isomer shift comes out as −2.28 mm/s.", "At Au the calculation gives a contact hyperfine field of size 134.5 T.", "By Löwdin's projections in the DFT code, Au's d orbitals hold 9.34 electrons, and dxy + dx²−y² − (dxz + dyz)/2 − dz² is −0.40, with z along the axis of Vzz. These counts move charge from anions to cations, so they compare only between sites with like neighbours, and to about 0.03 electron. A positive imbalance makes Vzz more positive, but uneven p orbitals, which aren't counted, often outweigh it.", "The isomer shift is against a source in Pt, from the density at the nucleus by a straight line that is fitted to the measured shifts of 12 sites. It misses those by nearly a fifth of their range, so the shift isn't given as a value.", "The remaining notes are on the crystal's structure and ground state.", "Without a U, the gap in r²SCAN of a compound with moments on an open d shell can be several times too narrow."]}, "run_times": {"this_property": ["r²SCAN single point with electric field gradients (20 atoms, 140 k-points, spin-polarised): 3.6 min on 16 vCPUs (Intel Xeon).", "r²SCAN single point (20 atoms, 140 k-points, spin-polarised): 34 s on 16 vCPUs (AMD EPYC).", "Together these used 67 vCPU-minutes."]}}